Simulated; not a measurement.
{"series": "XPS shifts: oxygen vacancies in amorphous In–Ga oxide (In:Ga = 2:1)", "what_changes": "the site", "about": "These values are gathered from the members' own records, and the series may have further members that aren't given here. A pair of members is compared in the methods that have both. The methods disagree on it if two put it in opposite orders, each by more than any stated margin, and it's otherwise too close to tell if one is within that margin. Signs are counted likewise. A percentage is null where the mean size is within the margin. Agreement between methods doesn't show that they're right.", "quantities": [{"quantity": "the change from the perfect film in the mean initial-state shift of the O within 4 Å of the defect at charge 0, in eV", "methods_and_checks": ["Plane-wave PAW DFT in VASP 6.6.1, with the potentials In_d, Ga_d_GW, Zn, O and H, at 450 eV, in a periodic amorphous cell of about 72 metal atoms, made self-consistent at the one k-point (¼, ¼, ¼). Each run begins with a rough one in PBEsol, which in a charged cell gives a BRMIX warning, as it starts from neutral atoms. Every run is a single point at a structure that r²SCAN relaxed in our DFT code, in a cell that a learned potential had quenched. A defect's structure is a minimum from a search about one site. It needn't be the lowest there, nor its charge the stable one. Its O are matched to the perfect film's by the least movement, which also names any vacant site, and a distance from the defect is from the nearest of that site and its H. r²SCAN and LAK are meta-GGAs, and HSE06 is a screened hybrid. A shift is a core electron's binding energy, as XPS sees it, less its element's mean in the perfect cell. An initial-state shift has no hole, and is that of the depth of r²SCAN's 1s level, for the metals too. A shift with the hole comes from the cost in total energy of taking an electron from one atom's O 1s, In 3d, Ga 2p or Zn 2p shell and out of the cell, while the valence electrons relax, without spin, and the atoms and the other core electrons are held. That cost less the 1s level's depth is set against its mean over eight O, or two atoms of that metal, drawn at random from the perfect cell, and the difference is added to the initial-state shift. A defect's cell is aligned with the perfect one on the levels of the half of the atoms that lie furthest from the defect. The atoms described are any hydroxyl's O, the nearest metal to any H on metal and, where electrons are trapped, the nearby metal or pair of metals whose spheres gain most s electrons in r²SCAN. Beside an H, those must also match the metals that hold the electrons in our DFT code. If that leaves no O or no metal, the most changed one is added, which is that within 4 Å whose 1s level the defect moves most, up or down. In, Ga and Zn count as bonded to O within 2.65, 2.35 and 2.5 Å, and to H within 2.45, 2.2 and 2.25, and H to O within 1.3. An initial-state shift can have the wrong sign beside a defect: in our first 450 or so defects, r²SCAN's hole added 0.4 to 1.0 eV at a hydroxyl, and took 0.3 to 1.0 eV from a metal with trapped electrons, 0.2 ± 0.1 from a hydride's metal and 0.1 ± 0.2 from an O beside a vacancy. The few drawn atoms leave the zero of the shifts with a hole unsure by about 0.04 eV, or 8% of a shift of 0.5 eV. In five defects' cells, a cutoff of 600 eV or four k-points moved r²SCAN's shifts by at most 0.01 eV, or 2% of their mean size. Between gases, such shifts were within about 5% of those of PySCF with all electrons, though each metal had only two or three gases. No larger cell was tried, and no second code has repeated a film. Against hydroxyls' measured O 1s shifts in eight crystalline hydroxides and oxyhydroxides, r²SCAN's were 14% (0.16 eV) off on average, mostly too small, which passes our bar of 25%. LAK's and HSE06's were 12% off. In amorphous InGaZnO₄, ZnGa₂O₄ and ZnAl₂O₄, seven separations of O 1s from a metal's line, less the same in that metal's own oxide, were 92% (0.23 eV) off in r²SCAN, which misses that bar, though the sources themselves scatter by 0.1 to 0.3 eV. The shifts of metal–metal bonds in GaSe and InSe had the right sign and were 33% too small, but are too few for a test. No shift at a vacancy or a hydride was checked."], "members": [{"member": "cell 1, site 125", "note": "Its form leaves a lasting rearrangement of the film.", "r²SCAN": -0.02}, {"member": "cell 1, site 159", "note": "Its form is shallow in r²SCAN, and may ionise in a larger cell."}, {"member": "cell 1, site 177", "note": "Its form leaves a lasting rearrangement of the film.", "r²SCAN": 0.3}, {"member": "cell 2, site 101", "r²SCAN": 0.02}, {"member": "cell 2, site 104", "r²SCAN": 0.12}, {"member": "cell 2, site 110", "r²SCAN": 0.03}, {"member": "cell 2, site 149", "note": "Its form is shallow in r²SCAN, and may ionise in a larger cell.", "r²SCAN": 0.09}, {"member": "cell 3, site 124", "note": "Its form is shallow in r²SCAN, and may ionise in a larger cell.", "r²SCAN": 0.05}, {"member": "cell 3, site 146", "r²SCAN": 0.08}, {"member": "cell 3, site 81", "note": "Its form leaves a lasting rearrangement of the film.", "r²SCAN": 0.01}, {"member": "cell 4, site 168", "note": "Its form is shallow in r²SCAN, and may ionise in a larger cell. Its form relaxes to another structure in HSE06.", "r²SCAN": 0.01}, {"member": "cell 4, site 80", "r²SCAN": -0.01}, {"member": "cell 4, site 85", "r²SCAN": 0.04}, {"member": "cell 4, site 86", "note": "Its form relaxes to another structure in HSE06.", "r²SCAN": 0.07}, {"member": "cell 5, site 123", "r²SCAN": 0.05}, {"member": "cell 5, site 131", "note": "Its form is shallow in r²SCAN, and may ionise in a larger cell.", "r²SCAN": 0.11}, {"member": "cell 5, site 160", "r²SCAN": 0.07}, {"member": "cell 5, site 170", "note": "Its form leaves a lasting rearrangement of the film.", "r²SCAN": -0.08}, {"member": "cell 6, site 115"}, {"member": "cell 6, site 120", "note": "Its form is shallow in r²SCAN, and may ionise in a larger cell.", "r²SCAN": 0.12}, {"member": "cell 6, site 137", "r²SCAN": -0.03}, {"member": "cell 6, site 78", "r²SCAN": -0.05}, {"member": "cell 7, site 137", "note": "Its form is shallow in r²SCAN, and may ionise in a larger cell."}, {"member": "cell 7, site 147", "r²SCAN": 0.04}, {"member": "cell 7, site 161", "r²SCAN": 0.03}, {"member": "cell 7, site 164", "note": "Its form is shallow in r²SCAN, and may ionise in a larger cell.", "r²SCAN": 0.09}, {"member": "cell 8, site 142", "r²SCAN": 0.06}, {"member": "cell 8, site 176", "r²SCAN": -0.01}, {"member": "cell 8, site 99", "note": "Its form leaves a lasting rearrangement of the film.", "r²SCAN": -0.11}]}, {"quantity": "the change from the perfect film in the number of the cell's O with an initial-state shift of over +0.8 eV at charge 0", "methods_and_checks": ["Plane-wave PAW DFT in VASP 6.6.1, with the potentials In_d, Ga_d_GW, Zn, O and H, at 450 eV, in a periodic amorphous cell of about 72 metal atoms, made self-consistent at the one k-point (¼, ¼, ¼). Each run begins with a rough one in PBEsol, which in a charged cell gives a BRMIX warning, as it starts from neutral atoms. Every run is a single point at a structure that r²SCAN relaxed in our DFT code, in a cell that a learned potential had quenched. A defect's structure is a minimum from a search about one site. It needn't be the lowest there, nor its charge the stable one. Its O are matched to the perfect film's by the least movement, which also names any vacant site, and a distance from the defect is from the nearest of that site and its H. r²SCAN and LAK are meta-GGAs, and HSE06 is a screened hybrid. A shift is a core electron's binding energy, as XPS sees it, less its element's mean in the perfect cell. An initial-state shift has no hole, and is that of the depth of r²SCAN's 1s level, for the metals too. A shift with the hole comes from the cost in total energy of taking an electron from one atom's O 1s, In 3d, Ga 2p or Zn 2p shell and out of the cell, while the valence electrons relax, without spin, and the atoms and the other core electrons are held. That cost less the 1s level's depth is set against its mean over eight O, or two atoms of that metal, drawn at random from the perfect cell, and the difference is added to the initial-state shift. A defect's cell is aligned with the perfect one on the levels of the half of the atoms that lie furthest from the defect. The atoms described are any hydroxyl's O, the nearest metal to any H on metal and, where electrons are trapped, the nearby metal or pair of metals whose spheres gain most s electrons in r²SCAN. Beside an H, those must also match the metals that hold the electrons in our DFT code. If that leaves no O or no metal, the most changed one is added, which is that within 4 Å whose 1s level the defect moves most, up or down. In, Ga and Zn count as bonded to O within 2.65, 2.35 and 2.5 Å, and to H within 2.45, 2.2 and 2.25, and H to O within 1.3. An initial-state shift can have the wrong sign beside a defect: in our first 450 or so defects, r²SCAN's hole added 0.4 to 1.0 eV at a hydroxyl, and took 0.3 to 1.0 eV from a metal with trapped electrons, 0.2 ± 0.1 from a hydride's metal and 0.1 ± 0.2 from an O beside a vacancy. The few drawn atoms leave the zero of the shifts with a hole unsure by about 0.04 eV, or 8% of a shift of 0.5 eV. In five defects' cells, a cutoff of 600 eV or four k-points moved r²SCAN's shifts by at most 0.01 eV, or 2% of their mean size. Between gases, such shifts were within about 5% of those of PySCF with all electrons, though each metal had only two or three gases. No larger cell was tried, and no second code has repeated a film. Against hydroxyls' measured O 1s shifts in eight crystalline hydroxides and oxyhydroxides, r²SCAN's were 14% (0.16 eV) off on average, mostly too small, which passes our bar of 25%. LAK's and HSE06's were 12% off. In amorphous InGaZnO₄, ZnGa₂O₄ and ZnAl₂O₄, seven separations of O 1s from a metal's line, less the same in that metal's own oxide, were 92% (0.23 eV) off in r²SCAN, which misses that bar, though the sources themselves scatter by 0.1 to 0.3 eV. The shifts of metal–metal bonds in GaSe and InSe had the right sign and were 33% too small, but are too few for a test. No shift at a vacancy or a hydride was checked."], "members": [{"member": "cell 1, site 125", "note": "Its form leaves a lasting rearrangement of the film.", "r²SCAN": 1.0}, {"member": "cell 1, site 159", "note": "Its form is shallow in r²SCAN, and may ionise in a larger cell.", "r²SCAN": 1.0}, {"member": "cell 1, site 177", "note": "Its form leaves a lasting rearrangement of the film.", "r²SCAN": 3.0}, {"member": "cell 2, site 101", "r²SCAN": 1.0}, {"member": "cell 2, site 104", "r²SCAN": 2.0}, {"member": "cell 2, site 110", "r²SCAN": 0.0}, {"member": "cell 2, site 149", "note": "Its form is shallow in r²SCAN, and may ionise in a larger cell.", "r²SCAN": 0.0}, {"member": "cell 3, site 124", "note": "Its form is shallow in r²SCAN, and may ionise in a larger cell.", "r²SCAN": 0.0}, {"member": "cell 3, site 146", "r²SCAN": -2.0}, {"member": "cell 3, site 81", "note": "Its form leaves a lasting rearrangement of the film.", "r²SCAN": -2.0}, {"member": "cell 4, site 168", "note": "Its form is shallow in r²SCAN, and may ionise in a larger cell. Its form relaxes to another structure in HSE06.", "r²SCAN": 0.0}, {"member": "cell 4, site 80", "r²SCAN": 1.0}, {"member": "cell 4, site 85", "r²SCAN": 0.0}, {"member": "cell 4, site 86", "note": "Its form relaxes to another structure in HSE06.", "r²SCAN": 0.0}, {"member": "cell 5, site 123", "r²SCAN": 1.0}, {"member": "cell 5, site 131", "note": "Its form is shallow in r²SCAN, and may ionise in a larger cell.", "r²SCAN": 0.0}, {"member": "cell 5, site 160", "r²SCAN": -1.0}, {"member": "cell 5, site 170", "note": "Its form leaves a lasting rearrangement of the film.", "r²SCAN": -2.0}, {"member": "cell 6, site 115", "r²SCAN": 1.0}, {"member": "cell 6, site 120", "note": "Its form is shallow in r²SCAN, and may ionise in a larger cell.", "r²SCAN": 0.0}, {"member": "cell 6, site 137", "r²SCAN": 0.0}, {"member": "cell 6, site 78", "r²SCAN": 1.0}, {"member": "cell 7, site 137", "note": "Its form is shallow in r²SCAN, and may ionise in a larger cell.", "r²SCAN": 3.0}, {"member": "cell 7, site 147", "r²SCAN": 0.0}, {"member": "cell 7, site 161", "r²SCAN": 0.0}, {"member": "cell 7, site 164", "note": "Its form is shallow in r²SCAN, and may ionise in a larger cell.", "r²SCAN": 1.0}, {"member": "cell 8, site 142", "r²SCAN": -1.0}, {"member": "cell 8, site 176", "r²SCAN": 0.0}, {"member": "cell 8, site 99", "note": "Its form leaves a lasting rearrangement of the film.", "r²SCAN": 1.0}]}, {"quantity": "the change from the perfect film in the mean initial-state shift of the O within 4 Å of the defect at charge +2, in eV", "methods_and_checks": ["Plane-wave PAW DFT in VASP 6.6.1, with the potentials In_d, Ga_d_GW, Zn, O and H, at 450 eV, in a periodic amorphous cell of about 72 metal atoms, made self-consistent at the one k-point (¼, ¼, ¼). Each run begins with a rough one in PBEsol, which in a charged cell gives a BRMIX warning, as it starts from neutral atoms. Every run is a single point at a structure that r²SCAN relaxed in our DFT code, in a cell that a learned potential had quenched. A defect's structure is a minimum from a search about one site. It needn't be the lowest there, nor its charge the stable one. Its O are matched to the perfect film's by the least movement, which also names any vacant site, and a distance from the defect is from the nearest of that site and its H. r²SCAN and LAK are meta-GGAs, and HSE06 is a screened hybrid. A shift is a core electron's binding energy, as XPS sees it, less its element's mean in the perfect cell. An initial-state shift has no hole, and is that of the depth of r²SCAN's 1s level, for the metals too. A shift with the hole comes from the cost in total energy of taking an electron from one atom's O 1s, In 3d, Ga 2p or Zn 2p shell and out of the cell, while the valence electrons relax, without spin, and the atoms and the other core electrons are held. That cost less the 1s level's depth is set against its mean over eight O, or two atoms of that metal, drawn at random from the perfect cell, and the difference is added to the initial-state shift. A defect's cell is aligned with the perfect one on the levels of the half of the atoms that lie furthest from the defect. The atoms described are any hydroxyl's O, the nearest metal to any H on metal and, where electrons are trapped, the nearby metal or pair of metals whose spheres gain most s electrons in r²SCAN. Beside an H, those must also match the metals that hold the electrons in our DFT code. If that leaves no O or no metal, the most changed one is added, which is that within 4 Å whose 1s level the defect moves most, up or down. In, Ga and Zn count as bonded to O within 2.65, 2.35 and 2.5 Å, and to H within 2.45, 2.2 and 2.25, and H to O within 1.3. An initial-state shift can have the wrong sign beside a defect: in our first 450 or so defects, r²SCAN's hole added 0.4 to 1.0 eV at a hydroxyl, and took 0.3 to 1.0 eV from a metal with trapped electrons, 0.2 ± 0.1 from a hydride's metal and 0.1 ± 0.2 from an O beside a vacancy. The few drawn atoms leave the zero of the shifts with a hole unsure by about 0.04 eV, or 8% of a shift of 0.5 eV. In five defects' cells, a cutoff of 600 eV or four k-points moved r²SCAN's shifts by at most 0.01 eV, or 2% of their mean size. Between gases, such shifts were within about 5% of those of PySCF with all electrons, though each metal had only two or three gases. No larger cell was tried, and no second code has repeated a film. Against hydroxyls' measured O 1s shifts in eight crystalline hydroxides and oxyhydroxides, r²SCAN's were 14% (0.16 eV) off on average, mostly too small, which passes our bar of 25%. LAK's and HSE06's were 12% off. In amorphous InGaZnO₄, ZnGa₂O₄ and ZnAl₂O₄, seven separations of O 1s from a metal's line, less the same in that metal's own oxide, were 92% (0.23 eV) off in r²SCAN, which misses that bar, though the sources themselves scatter by 0.1 to 0.3 eV. The shifts of metal–metal bonds in GaSe and InSe had the right sign and were 33% too small, but are too few for a test. No shift at a vacancy or a hydride was checked."], "members": [{"member": "cell 1, site 125", "note": "Its form leaves a lasting rearrangement of the film. Its form relaxes to another structure in HSE06."}, {"member": "cell 1, site 134", "note": "Its form leaves a lasting rearrangement of the film."}, {"member": "cell 1, site 159", "r²SCAN": 0.33}, {"member": "cell 1, site 177"}, {"member": "cell 2, site 101", "r²SCAN": 0.26}, {"member": "cell 2, site 104", "r²SCAN": 0.18}, {"member": "cell 2, site 110"}, {"member": "cell 2, site 149", "r²SCAN": 0.3}, {"member": "cell 3, site 110", "note": "Its form lies over another that a wider search found at its site."}, {"note": "Its form lies over another that a wider search found at its site.", "r²SCAN": 0.31}, {"member": "cell 3, site 124", "r²SCAN": 0.33}, {"member": "cell 3, site 146", "r²SCAN": 0.25}, {"member": "cell 3, site 81", "note": "Its form lies over another that a wider search found at its site. Its form relaxes to another structure in HSE06.", "r²SCAN": 0.11}, {"member": "cell 3, site 81, from a later search", "note": "Its form leaves a lasting rearrangement of the film.", "r²SCAN": 0.04}, {"member": "cell 4, site 168", "note": "Its form leaves a lasting rearrangement of the film.", "r²SCAN": 0.11}, {"member": "cell 4, site 80", "r²SCAN": 0.1}, {"member": "cell 4, site 85"}, {"member": "cell 4, site 86", "note": "Its form lies over another that a wider search found at its site.", "r²SCAN": 0.07}, {"member": "cell 5, site 123"}, {"member": "cell 5, site 131", "note": "Its form lies over another that a wider search found at its site."}, {"member": "cell 5, site 160", "note": "Its form leaves a lasting rearrangement of the film."}, {"member": "cell 5, site 170", "note": "Its form lies over another that a wider search found at its site."}, {"member": "cell 6, site 115", "note": "Its form lies over another that a wider search found at its site.", "r²SCAN": 0.3}, {"member": "cell 6, site 120"}, {"member": "cell 6, site 137", "note": "Its form leaves a lasting rearrangement of the film.", "r²SCAN": -0.09}, {"member": "cell 6, site 78"}, {"member": "cell 7, site 137", "note": "Its form leaves a lasting rearrangement of the film. Its form lies over another that a wider search found at its site.", "r²SCAN": 0.27}, {"member": "cell 7, site 147", "note": "Its form leaves a lasting rearrangement of the film. Its form lies over another that a wider search found at its site."}, {"member": "cell 7, site 147, from a later search"}, {"member": "cell 7, site 161", "r²SCAN": 0.29}, {"member": "cell 7, site 164", "note": "Its form leaves a lasting rearrangement of the film."}, {"member": "cell 8, site 142", "note": "Its form leaves a lasting rearrangement of the film.", "r²SCAN": 0.12}, {"member": "cell 8, site 146", "note": "Its form leaves a lasting rearrangement of the film.", "r²SCAN": 0.0}, {"member": "cell 8, site 176"}, {"member": "cell 8, site 99", "note": "Its form leaves a lasting rearrangement of the film.", "r²SCAN": -0.03}]}, {"quantity": "the change from the perfect film in the number of the cell's O with an initial-state shift of over +0.8 eV at charge +2", "methods_and_checks": ["Plane-wave PAW DFT in VASP 6.6.1, with the potentials In_d, Ga_d_GW, Zn, O and H, at 450 eV, in a periodic amorphous cell of about 72 metal atoms, made self-consistent at the one k-point (¼, ¼, ¼). Each run begins with a rough one in PBEsol, which in a charged cell gives a BRMIX warning, as it starts from neutral atoms. Every run is a single point at a structure that r²SCAN relaxed in our DFT code, in a cell that a learned potential had quenched. A defect's structure is a minimum from a search about one site. It needn't be the lowest there, nor its charge the stable one. Its O are matched to the perfect film's by the least movement, which also names any vacant site, and a distance from the defect is from the nearest of that site and its H. r²SCAN and LAK are meta-GGAs, and HSE06 is a screened hybrid. A shift is a core electron's binding energy, as XPS sees it, less its element's mean in the perfect cell. An initial-state shift has no hole, and is that of the depth of r²SCAN's 1s level, for the metals too. A shift with the hole comes from the cost in total energy of taking an electron from one atom's O 1s, In 3d, Ga 2p or Zn 2p shell and out of the cell, while the valence electrons relax, without spin, and the atoms and the other core electrons are held. That cost less the 1s level's depth is set against its mean over eight O, or two atoms of that metal, drawn at random from the perfect cell, and the difference is added to the initial-state shift. A defect's cell is aligned with the perfect one on the levels of the half of the atoms that lie furthest from the defect. The atoms described are any hydroxyl's O, the nearest metal to any H on metal and, where electrons are trapped, the nearby metal or pair of metals whose spheres gain most s electrons in r²SCAN. Beside an H, those must also match the metals that hold the electrons in our DFT code. If that leaves no O or no metal, the most changed one is added, which is that within 4 Å whose 1s level the defect moves most, up or down. In, Ga and Zn count as bonded to O within 2.65, 2.35 and 2.5 Å, and to H within 2.45, 2.2 and 2.25, and H to O within 1.3. An initial-state shift can have the wrong sign beside a defect: in our first 450 or so defects, r²SCAN's hole added 0.4 to 1.0 eV at a hydroxyl, and took 0.3 to 1.0 eV from a metal with trapped electrons, 0.2 ± 0.1 from a hydride's metal and 0.1 ± 0.2 from an O beside a vacancy. The few drawn atoms leave the zero of the shifts with a hole unsure by about 0.04 eV, or 8% of a shift of 0.5 eV. In five defects' cells, a cutoff of 600 eV or four k-points moved r²SCAN's shifts by at most 0.01 eV, or 2% of their mean size. Between gases, such shifts were within about 5% of those of PySCF with all electrons, though each metal had only two or three gases. No larger cell was tried, and no second code has repeated a film. Against hydroxyls' measured O 1s shifts in eight crystalline hydroxides and oxyhydroxides, r²SCAN's were 14% (0.16 eV) off on average, mostly too small, which passes our bar of 25%. LAK's and HSE06's were 12% off. In amorphous InGaZnO₄, ZnGa₂O₄ and ZnAl₂O₄, seven separations of O 1s from a metal's line, less the same in that metal's own oxide, were 92% (0.23 eV) off in r²SCAN, which misses that bar, though the sources themselves scatter by 0.1 to 0.3 eV. The shifts of metal–metal bonds in GaSe and InSe had the right sign and were 33% too small, but are too few for a test. No shift at a vacancy or a hydride was checked."], "members": [{"member": "cell 1, site 125", "note": "Its form leaves a lasting rearrangement of the film. Its form relaxes to another structure in HSE06.", "r²SCAN": 2.0}, {"member": "cell 1, site 134", "note": "Its form leaves a lasting rearrangement of the film.", "r²SCAN": 0.0}, {"member": "cell 1, site 159", "r²SCAN": 4.0}, {"member": "cell 1, site 177", "r²SCAN": 0.0}, {"member": "cell 2, site 101", "r²SCAN": 1.0}, {"member": "cell 2, site 104", "r²SCAN": 0.0}, {"member": "cell 2, site 110", "r²SCAN": 1.0}, {"member": "cell 2, site 149", "r²SCAN": 4.0}, {"member": "cell 3, site 110", "note": "Its form lies over another that a wider search found at its site.", "r²SCAN": 0.0}, {"note": "Its form lies over another that a wider search found at its site.", "r²SCAN": 0.0}, {"member": "cell 3, site 124", "r²SCAN": 0.0}, {"member": "cell 3, site 146", "r²SCAN": -1.0}, {"member": "cell 3, site 81", "note": "Its form lies over another that a wider search found at its site. Its form relaxes to another structure in HSE06.", "r²SCAN": -2.0}, {"member": "cell 3, site 81, from a later search", "note": "Its form leaves a lasting rearrangement of the film.", "r²SCAN": 1.0}, {"member": "cell 4, site 168", "note": "Its form leaves a lasting rearrangement of the film.", "r²SCAN": 0.0}, {"member": "cell 4, site 80", "r²SCAN": 2.0}, {"member": "cell 4, site 85", "r²SCAN": 1.0}, {"member": "cell 4, site 86", "note": "Its form lies over another that a wider search found at its site.", "r²SCAN": 0.0}, {"member": "cell 5, site 123", "r²SCAN": 1.0}, {"member": "cell 5, site 131", "note": "Its form lies over another that a wider search found at its site.", "r²SCAN": 1.0}, {"member": "cell 5, site 160", "note": "Its form leaves a lasting rearrangement of the film.", "r²SCAN": 0.0}, {"member": "cell 5, site 170", "note": "Its form lies over another that a wider search found at its site.", "r²SCAN": 1.0}, {"member": "cell 6, site 115", "note": "Its form lies over another that a wider search found at its site.", "r²SCAN": 2.0}, {"member": "cell 6, site 120", "r²SCAN": 1.0}, {"member": "cell 6, site 137", "note": "Its form leaves a lasting rearrangement of the film.", "r²SCAN": 1.0}, {"member": "cell 6, site 78", "r²SCAN": 4.0}, {"member": "cell 7, site 137", "note": "Its form leaves a lasting rearrangement of the film. Its form lies over another that a wider search found at its site.", "r²SCAN": 3.0}, {"member": "cell 7, site 147", "note": "Its form leaves a lasting rearrangement of the film. Its form lies over another that a wider search found at its site.", "r²SCAN": 0.0}, {"member": "cell 7, site 147, from a later search", "r²SCAN": -2.0}, {"member": "cell 7, site 161", "r²SCAN": 1.0}, {"member": "cell 7, site 164", "note": "Its form leaves a lasting rearrangement of the film.", "r²SCAN": -1.0}, {"member": "cell 8, site 142", "note": "Its form leaves a lasting rearrangement of the film.", "r²SCAN": 1.0}, {"member": "cell 8, site 146", "note": "Its form leaves a lasting rearrangement of the film.", "r²SCAN": -1.0}, {"member": "cell 8, site 176", "r²SCAN": 1.0}, {"member": "cell 8, site 99", "note": "Its form leaves a lasting rearrangement of the film.", "r²SCAN": 3.0}]}, {"quantity": "the Ga 2p shift of a metal with a share of the trapped electrons at charge 0, with the hole, in eV", "methods_and_checks": ["Plane-wave PAW DFT in VASP 6.6.1, with the potentials In_d, Ga_d_GW, Zn, O and H, at 450 eV, in a periodic amorphous cell of about 72 metal atoms, made self-consistent at the one k-point (¼, ¼, ¼). Each run begins with a rough one in PBEsol, which in a charged cell gives a BRMIX warning, as it starts from neutral atoms. Every run is a single point at a structure that r²SCAN relaxed in our DFT code, in a cell that a learned potential had quenched. A defect's structure is a minimum from a search about one site. It needn't be the lowest there, nor its charge the stable one. Its O are matched to the perfect film's by the least movement, which also names any vacant site, and a distance from the defect is from the nearest of that site and its H. r²SCAN and LAK are meta-GGAs, and HSE06 is a screened hybrid. A shift is a core electron's binding energy, as XPS sees it, less its element's mean in the perfect cell. An initial-state shift has no hole, and is that of the depth of r²SCAN's 1s level, for the metals too. A shift with the hole comes from the cost in total energy of taking an electron from one atom's O 1s, In 3d, Ga 2p or Zn 2p shell and out of the cell, while the valence electrons relax, without spin, and the atoms and the other core electrons are held. That cost less the 1s level's depth is set against its mean over eight O, or two atoms of that metal, drawn at random from the perfect cell, and the difference is added to the initial-state shift. A defect's cell is aligned with the perfect one on the levels of the half of the atoms that lie furthest from the defect. The atoms described are any hydroxyl's O, the nearest metal to any H on metal and, where electrons are trapped, the nearby metal or pair of metals whose spheres gain most s electrons in r²SCAN. Beside an H, those must also match the metals that hold the electrons in our DFT code. If that leaves no O or no metal, the most changed one is added, which is that within 4 Å whose 1s level the defect moves most, up or down. In, Ga and Zn count as bonded to O within 2.65, 2.35 and 2.5 Å, and to H within 2.45, 2.2 and 2.25, and H to O within 1.3. An initial-state shift can have the wrong sign beside a defect: in our first 450 or so defects, r²SCAN's hole added 0.4 to 1.0 eV at a hydroxyl, and took 0.3 to 1.0 eV from a metal with trapped electrons, 0.2 ± 0.1 from a hydride's metal and 0.1 ± 0.2 from an O beside a vacancy. The few drawn atoms leave the zero of the shifts with a hole unsure by about 0.04 eV, or 8% of a shift of 0.5 eV. In five defects' cells, a cutoff of 600 eV or four k-points moved r²SCAN's shifts by at most 0.01 eV, or 2% of their mean size. Between gases, such shifts were within about 5% of those of PySCF with all electrons, though each metal had only two or three gases. No larger cell was tried, and no second code has repeated a film. Against hydroxyls' measured O 1s shifts in eight crystalline hydroxides and oxyhydroxides, r²SCAN's were 14% (0.16 eV) off on average, mostly too small, which passes our bar of 25%. LAK's and HSE06's were 12% off. In amorphous InGaZnO₄, ZnGa₂O₄ and ZnAl₂O₄, seven separations of O 1s from a metal's line, less the same in that metal's own oxide, were 92% (0.23 eV) off in r²SCAN, which misses that bar, though the sources themselves scatter by 0.1 to 0.3 eV. The shifts of metal–metal bonds in GaSe and InSe had the right sign and were 33% too small, but are too few for a test. No shift at a vacancy or a hydride was checked."], "members": [{"note": "Its form leaves a lasting rearrangement of the film.", "r²SCAN": -0.62, "HSE06": -0.63}, {"member": "cell 2, site 104, Ga 49 (3 O)", "r²SCAN": -0.28, "LAK": -0.31, "HSE06": -0.29}, {"HSE06": -0.4}, {"member": "cell 3, site 81, Ga 54 (3 O)", "note": "Its form leaves a lasting rearrangement of the film.", "r²SCAN": 0.08, "LAK": 0.05, "HSE06": 0.08}, {"member": "cell 3, site 81, Ga 58 (3 O)", "note": "Its form leaves a lasting rearrangement of the film.", "r²SCAN": 0.08, "LAK": 0.04, "HSE06": 0.1}, {"member": "cell 4, site 168, Ga 69 (4 O)", "note": "Its form is shallow in r²SCAN, and may ionise in a larger cell. Its form relaxes to another structure in HSE06.", "r²SCAN": -0.53, "HSE06": -0.63}, {"member": "cell 4, site 86, Ga 66 (4 O)", "note": "Its form relaxes to another structure in HSE06.", "r²SCAN": -0.5, "LAK": -0.54, "HSE06": -0.57}, {"r²SCAN": -0.58, "LAK": -0.62, "HSE06": -0.63}, {"note": "Its form leaves a lasting rearrangement of the film.", "r²SCAN": -0.43, "LAK": -0.46, "HSE06": -0.44}, {"r²SCAN": -0.6, "HSE06": -0.62}, {"member": "cell 7, site 147, Ga 48 (3 O)", "LAK": -0.47, "HSE06": -0.44}, {"note": "Its form is shallow in r²SCAN, and may ionise in a larger cell.", "r²SCAN": -0.08, "HSE06": -0.1}, {"note": "Its form is shallow in r²SCAN, and may ionise in a larger cell.", "r²SCAN": -0.87, "LAK": -0.89, "HSE06": -0.98}, {"member": "cell 8, site 142, Ga 67 (3 O)", "r²SCAN": -0.49, "LAK": -0.56, "HSE06": -0.53}, {"r²SCAN": -0.55, "LAK": -0.61, "HSE06": -0.56}, {"member": "cell 8, site 99, Ga 62 (3 O)", "note": "Its form leaves a lasting rearrangement of the film."}]}, {"quantity": "the Ga 2p shift of the most changed metal within 4 Å at charge +2, with the hole, in eV", "methods_and_checks": ["Plane-wave PAW DFT in VASP 6.6.1, with the potentials In_d, Ga_d_GW, Zn, O and H, at 450 eV, in a periodic amorphous cell of about 72 metal atoms, made self-consistent at the one k-point (¼, ¼, ¼). Each run begins with a rough one in PBEsol, which in a charged cell gives a BRMIX warning, as it starts from neutral atoms. Every run is a single point at a structure that r²SCAN relaxed in our DFT code, in a cell that a learned potential had quenched. A defect's structure is a minimum from a search about one site. It needn't be the lowest there, nor its charge the stable one. Its O are matched to the perfect film's by the least movement, which also names any vacant site, and a distance from the defect is from the nearest of that site and its H. r²SCAN and LAK are meta-GGAs, and HSE06 is a screened hybrid. A shift is a core electron's binding energy, as XPS sees it, less its element's mean in the perfect cell. An initial-state shift has no hole, and is that of the depth of r²SCAN's 1s level, for the metals too. A shift with the hole comes from the cost in total energy of taking an electron from one atom's O 1s, In 3d, Ga 2p or Zn 2p shell and out of the cell, while the valence electrons relax, without spin, and the atoms and the other core electrons are held. That cost less the 1s level's depth is set against its mean over eight O, or two atoms of that metal, drawn at random from the perfect cell, and the difference is added to the initial-state shift. A defect's cell is aligned with the perfect one on the levels of the half of the atoms that lie furthest from the defect. The atoms described are any hydroxyl's O, the nearest metal to any H on metal and, where electrons are trapped, the nearby metal or pair of metals whose spheres gain most s electrons in r²SCAN. Beside an H, those must also match the metals that hold the electrons in our DFT code. If that leaves no O or no metal, the most changed one is added, which is that within 4 Å whose 1s level the defect moves most, up or down. In, Ga and Zn count as bonded to O within 2.65, 2.35 and 2.5 Å, and to H within 2.45, 2.2 and 2.25, and H to O within 1.3. An initial-state shift can have the wrong sign beside a defect: in our first 450 or so defects, r²SCAN's hole added 0.4 to 1.0 eV at a hydroxyl, and took 0.3 to 1.0 eV from a metal with trapped electrons, 0.2 ± 0.1 from a hydride's metal and 0.1 ± 0.2 from an O beside a vacancy. The few drawn atoms leave the zero of the shifts with a hole unsure by about 0.04 eV, or 8% of a shift of 0.5 eV. In five defects' cells, a cutoff of 600 eV or four k-points moved r²SCAN's shifts by at most 0.01 eV, or 2% of their mean size. Between gases, such shifts were within about 5% of those of PySCF with all electrons, though each metal had only two or three gases. No larger cell was tried, and no second code has repeated a film. Against hydroxyls' measured O 1s shifts in eight crystalline hydroxides and oxyhydroxides, r²SCAN's were 14% (0.16 eV) off on average, mostly too small, which passes our bar of 25%. LAK's and HSE06's were 12% off. In amorphous InGaZnO₄, ZnGa₂O₄ and ZnAl₂O₄, seven separations of O 1s from a metal's line, less the same in that metal's own oxide, were 92% (0.23 eV) off in r²SCAN, which misses that bar, though the sources themselves scatter by 0.1 to 0.3 eV. The shifts of metal–metal bonds in GaSe and InSe had the right sign and were 33% too small, but are too few for a test. No shift at a vacancy or a hydride was checked."], "members": [{"note": "Its form leaves a lasting rearrangement of the film. Its form relaxes to another structure in HSE06.", "r²SCAN": 0.63, "LAK": 0.62, "HSE06": 0.7}, {"member": "cell 1, site 159, Ga 69 (4 O)", "r²SCAN": 0.52, "LAK": 0.52, "HSE06": 0.54}, {"r²SCAN": 0.28, "LAK": 0.25, "HSE06": 0.29}, {"member": "cell 3, site 124, Ga 49 (5 O)", "r²SCAN": -0.02, "LAK": -0.03, "HSE06": 0.01}, {"member": "cell 3, site 81, Ga 71 (4 O)", "note": "Its form lies over another that a wider search found at its site. Its form relaxes to another structure in HSE06.", "r²SCAN": 0.53, "LAK": 0.51, "HSE06": 0.56}, {"member": "cell 5, site 131, Ga 59 (4 O)", "note": "Its form lies over another that a wider search found at its site.", "r²SCAN": 0.54, "LAK": 0.54, "HSE06": 0.55}, {"note": "Its form lies over another that a wider search found at its site."}, {"note": "Its form leaves a lasting rearrangement of the film."}, {"note": "Its form leaves a lasting rearrangement of the film. Its form lies over another that a wider search found at its site.", "r²SCAN": 0.25, "LAK": 0.25, "HSE06": 0.28}, {"member": "cell 7, site 147, Ga 55 (4 O)", "note": "Its form leaves a lasting rearrangement of the film. Its form lies over another that a wider search found at its site.", "r²SCAN": 0.03, "LAK": 0.03, "HSE06": 0.05}, {"member": "cell 7, site 147, from a later search, Ga 51 (4 O)", "r²SCAN": 0.39}, {"note": "Its form leaves a lasting rearrangement of the film."}, {"member": "cell 8, site 142, Ga 67 (4 O)", "note": "Its form leaves a lasting rearrangement of the film."}]}, {"quantity": "the In 3d shift of a metal with a share of the trapped electrons at charge 0, with the hole, in eV", "methods_and_checks": ["Plane-wave PAW DFT in VASP 6.6.1, with the potentials In_d, Ga_d_GW, Zn, O and H, at 450 eV, in a periodic amorphous cell of about 72 metal atoms, made self-consistent at the one k-point (¼, ¼, ¼). Each run begins with a rough one in PBEsol, which in a charged cell gives a BRMIX warning, as it starts from neutral atoms. Every run is a single point at a structure that r²SCAN relaxed in our DFT code, in a cell that a learned potential had quenched. A defect's structure is a minimum from a search about one site. It needn't be the lowest there, nor its charge the stable one. Its O are matched to the perfect film's by the least movement, which also names any vacant site, and a distance from the defect is from the nearest of that site and its H. r²SCAN and LAK are meta-GGAs, and HSE06 is a screened hybrid. A shift is a core electron's binding energy, as XPS sees it, less its element's mean in the perfect cell. An initial-state shift has no hole, and is that of the depth of r²SCAN's 1s level, for the metals too. A shift with the hole comes from the cost in total energy of taking an electron from one atom's O 1s, In 3d, Ga 2p or Zn 2p shell and out of the cell, while the valence electrons relax, without spin, and the atoms and the other core electrons are held. That cost less the 1s level's depth is set against its mean over eight O, or two atoms of that metal, drawn at random from the perfect cell, and the difference is added to the initial-state shift. A defect's cell is aligned with the perfect one on the levels of the half of the atoms that lie furthest from the defect. The atoms described are any hydroxyl's O, the nearest metal to any H on metal and, where electrons are trapped, the nearby metal or pair of metals whose spheres gain most s electrons in r²SCAN. Beside an H, those must also match the metals that hold the electrons in our DFT code. If that leaves no O or no metal, the most changed one is added, which is that within 4 Å whose 1s level the defect moves most, up or down. In, Ga and Zn count as bonded to O within 2.65, 2.35 and 2.5 Å, and to H within 2.45, 2.2 and 2.25, and H to O within 1.3. An initial-state shift can have the wrong sign beside a defect: in our first 450 or so defects, r²SCAN's hole added 0.4 to 1.0 eV at a hydroxyl, and took 0.3 to 1.0 eV from a metal with trapped electrons, 0.2 ± 0.1 from a hydride's metal and 0.1 ± 0.2 from an O beside a vacancy. The few drawn atoms leave the zero of the shifts with a hole unsure by about 0.04 eV, or 8% of a shift of 0.5 eV. In five defects' cells, a cutoff of 600 eV or four k-points moved r²SCAN's shifts by at most 0.01 eV, or 2% of their mean size. Between gases, such shifts were within about 5% of those of PySCF with all electrons, though each metal had only two or three gases. No larger cell was tried, and no second code has repeated a film. Against hydroxyls' measured O 1s shifts in eight crystalline hydroxides and oxyhydroxides, r²SCAN's were 14% (0.16 eV) off on average, mostly too small, which passes our bar of 25%. LAK's and HSE06's were 12% off. In amorphous InGaZnO₄, ZnGa₂O₄ and ZnAl₂O₄, seven separations of O 1s from a metal's line, less the same in that metal's own oxide, were 92% (0.23 eV) off in r²SCAN, which misses that bar, though the sources themselves scatter by 0.1 to 0.3 eV. The shifts of metal–metal bonds in GaSe and InSe had the right sign and were 33% too small, but are too few for a test. No shift at a vacancy or a hydride was checked."], "members": [{"note": "Its form leaves a lasting rearrangement of the film.", "HSE06": -0.25}, {"member": "cell 1, site 159, In 17 (4 O)", "note": "Its form is shallow in r²SCAN, and may ionise in a larger cell.", "r²SCAN": -0.75, "LAK": -0.8, "HSE06": -0.85}, {"member": "cell 1, site 159, In 23 (5 O)", "note": "Its form is shallow in r²SCAN, and may ionise in a larger cell.", "LAK": -0.78, "HSE06": -0.77}, {"note": "Its form leaves a lasting rearrangement of the film.", "r²SCAN": 0.03, "LAK": -0.01, "HSE06": 0.0}, {"note": "Its form leaves a lasting rearrangement of the film.", "r²SCAN": -0.12, "HSE06": -0.14}, {"HSE06": -0.71}, {"LAK": -0.39}, {"member": "cell 2, site 104, In 37 (4 O)", "HSE06": -0.29}, {"r²SCAN": -0.47, "LAK": -0.46, "HSE06": -0.55}, {"member": "cell 2, site 149, In 20 (5 O)", "note": "Its form is shallow in r²SCAN, and may ionise in a larger cell.", "r²SCAN": -0.43, "LAK": -0.48, "HSE06": -0.51}, {"member": "cell 2, site 149, In 5 (5 O)", "note": "Its form is shallow in r²SCAN, and may ionise in a larger cell.", "LAK": -0.4, "HSE06": -0.53}, {"member": "cell 3, site 124, In 29 (4 O)", "note": "Its form is shallow in r²SCAN, and may ionise in a larger cell.", "r²SCAN": -0.64, "LAK": -0.63}, {"r²SCAN": -0.26, "LAK": -0.25, "HSE06": -0.29}, {"r²SCAN": 0.01, "LAK": 0.04, "HSE06": -0.01}, {"member": "cell 4, site 168, In 34 (5 O)", "note": "Its form is shallow in r²SCAN, and may ionise in a larger cell. Its form relaxes to another structure in HSE06.", "r²SCAN": -0.51, "LAK": -0.5, "HSE06": -0.6}, {"member": "cell 4, site 80, In 17 (4 O)"}, {"member": "cell 4, site 80, In 33 (4 O)", "r²SCAN": -0.52, "LAK": -0.55, "HSE06": -0.56}, {"member": "cell 4, site 85, In 19 (3 O)", "r²SCAN": -0.62, "LAK": -0.58, "HSE06": -0.7}, {"member": "cell 4, site 86, In 45 (5 O)", "note": "Its form relaxes to another structure in HSE06.", "r²SCAN": -0.05, "LAK": -0.01, "HSE06": -0.08}, {"r²SCAN": -0.46, "LAK": -0.47, "HSE06": -0.5}, {"r²SCAN": -0.55, "LAK": -0.58, "HSE06": -0.6}, {"member": "cell 5, site 131, In 19 (5 O)", "note": "Its form is shallow in r²SCAN, and may ionise in a larger cell.", "r²SCAN": -0.49, "LAK": -0.53, "HSE06": -0.64}, {"member": "cell 5, site 131, In 29 (5 O)", "note": "Its form is shallow in r²SCAN, and may ionise in a larger cell.", "LAK": -0.76, "HSE06": -0.87}, {"r²SCAN": 0.08, "LAK": 0.11, "HSE06": 0.03}, {"note": "Its form leaves a lasting rearrangement of the film.", "HSE06": -0.2}, {"r²SCAN": -0.11, "LAK": -0.08, "HSE06": -0.14}, {"r²SCAN": 0.03, "LAK": 0.0, "HSE06": 0.03}, {"member": "cell 6, site 120, In 26 (5 O)", "note": "Its form is shallow in r²SCAN, and may ionise in a larger cell.", "r²SCAN": -0.2, "HSE06": -0.28}, {"member": "cell 6, site 120, In 27 (4 O)", "note": "Its form is shallow in r²SCAN, and may ionise in a larger cell.", "r²SCAN": -0.84, "LAK": -0.88, "HSE06": -0.94}, {"r²SCAN": -0.03, "LAK": -0.02, "HSE06": -0.07}, {"member": "cell 6, site 78, In 15 (3 O)", "r²SCAN": 0.0, "LAK": -0.02, "HSE06": 0.0}, {"member": "cell 6, site 78, In 9 (5 O)", "r²SCAN": -0.39, "HSE06": -0.43}, {"note": "Its form is shallow in r²SCAN, and may ionise in a larger cell.", "LAK": -0.14}, {"note": "Its form is shallow in r²SCAN, and may ionise in a larger cell.", "LAK": -0.47, "HSE06": -0.52}, {"member": "cell 7, site 147, In 6 (5 O)", "r²SCAN": -0.29, "LAK": -0.3, "HSE06": -0.33}, {"member": "cell 7, site 161, In 35 (5 O)", "HSE06": -0.47}, {"member": "cell 7, site 161, In 9 (3 O)", "r²SCAN": -0.4, "LAK": -0.43}, {"member": "cell 8, site 142, In 20 (5 O)"}, {"LAK": -0.14}, {"member": "cell 8, site 99, In 27 (4 O)", "note": "Its form leaves a lasting rearrangement of the film.", "LAK": -0.14}]}, {"quantity": "the O 1s shift of the most changed O within 4 Å at charge +2, with the hole, in eV", "methods_and_checks": ["Plane-wave PAW DFT in VASP 6.6.1, with the potentials In_d, Ga_d_GW, Zn, O and H, at 450 eV, in a periodic amorphous cell of about 72 metal atoms, made self-consistent at the one k-point (¼, ¼, ¼). Each run begins with a rough one in PBEsol, which in a charged cell gives a BRMIX warning, as it starts from neutral atoms. Every run is a single point at a structure that r²SCAN relaxed in our DFT code, in a cell that a learned potential had quenched. A defect's structure is a minimum from a search about one site. It needn't be the lowest there, nor its charge the stable one. Its O are matched to the perfect film's by the least movement, which also names any vacant site, and a distance from the defect is from the nearest of that site and its H. r²SCAN and LAK are meta-GGAs, and HSE06 is a screened hybrid. A shift is a core electron's binding energy, as XPS sees it, less its element's mean in the perfect cell. An initial-state shift has no hole, and is that of the depth of r²SCAN's 1s level, for the metals too. A shift with the hole comes from the cost in total energy of taking an electron from one atom's O 1s, In 3d, Ga 2p or Zn 2p shell and out of the cell, while the valence electrons relax, without spin, and the atoms and the other core electrons are held. That cost less the 1s level's depth is set against its mean over eight O, or two atoms of that metal, drawn at random from the perfect cell, and the difference is added to the initial-state shift. A defect's cell is aligned with the perfect one on the levels of the half of the atoms that lie furthest from the defect. The atoms described are any hydroxyl's O, the nearest metal to any H on metal and, where electrons are trapped, the nearby metal or pair of metals whose spheres gain most s electrons in r²SCAN. Beside an H, those must also match the metals that hold the electrons in our DFT code. If that leaves no O or no metal, the most changed one is added, which is that within 4 Å whose 1s level the defect moves most, up or down. In, Ga and Zn count as bonded to O within 2.65, 2.35 and 2.5 Å, and to H within 2.45, 2.2 and 2.25, and H to O within 1.3. An initial-state shift can have the wrong sign beside a defect: in our first 450 or so defects, r²SCAN's hole added 0.4 to 1.0 eV at a hydroxyl, and took 0.3 to 1.0 eV from a metal with trapped electrons, 0.2 ± 0.1 from a hydride's metal and 0.1 ± 0.2 from an O beside a vacancy. The few drawn atoms leave the zero of the shifts with a hole unsure by about 0.04 eV, or 8% of a shift of 0.5 eV. In five defects' cells, a cutoff of 600 eV or four k-points moved r²SCAN's shifts by at most 0.01 eV, or 2% of their mean size. Between gases, such shifts were within about 5% of those of PySCF with all electrons, though each metal had only two or three gases. No larger cell was tried, and no second code has repeated a film. Against hydroxyls' measured O 1s shifts in eight crystalline hydroxides and oxyhydroxides, r²SCAN's were 14% (0.16 eV) off on average, mostly too small, which passes our bar of 25%. LAK's and HSE06's were 12% off. In amorphous InGaZnO₄, ZnGa₂O₄ and ZnAl₂O₄, seven separations of O 1s from a metal's line, less the same in that metal's own oxide, were 92% (0.23 eV) off in r²SCAN, which misses that bar, though the sources themselves scatter by 0.1 to 0.3 eV. The shifts of metal–metal bonds in GaSe and InSe had the right sign and were 33% too small, but are too few for a test. No shift at a vacancy or a hydride was checked."], "members": [{"note": "Its form leaves a lasting rearrangement of the film. Its form relaxes to another structure in HSE06.", "r²SCAN": 0.56, "LAK": 0.56, "HSE06": 0.58}, {"note": "Its form leaves a lasting rearrangement of the film.", "LAK": 0.39}, {"member": "cell 1, site 159, O 105 (In2Ga2)", "r²SCAN": 1.27, "LAK": 1.3, "HSE06": 1.31}, {"r²SCAN": 0.9, "LAK": 0.92, "HSE06": 0.93}, {"r²SCAN": 0.12, "LAK": 0.14, "HSE06": 0.11}, {"member": "cell 2, site 104, O 89 (In2Ga2)", "r²SCAN": 0.51, "LAK": 0.52, "HSE06": 0.52}, {"r²SCAN": -0.03, "LAK": -0.05, "HSE06": -0.03}, {"member": "cell 2, site 149, O 84 (In2Ga)", "r²SCAN": 0.46, "LAK": 0.47, "HSE06": 0.47}, {"note": "Its form lies over another that a wider search found at its site."}, {"note": "Its form lies over another that a wider search found at its site.", "r²SCAN": 0.14, "HSE06": 0.14}, {"member": "cell 3, site 124, O 167 (In3Ga)", "r²SCAN": 0.55, "LAK": 0.55, "HSE06": 0.58}, {"LAK": -0.14}, {"member": "cell 3, site 81, O 73 (InGa2)", "note": "Its form lies over another that a wider search found at its site. Its form relaxes to another structure in HSE06.", "r²SCAN": 0.59, "LAK": 0.62, "HSE06": 0.59}, {"member": "cell 3, site 81, from a later search, O 104 (In3Ga)", "note": "Its form leaves a lasting rearrangement of the film.", "r²SCAN": 0.62, "LAK": 0.64}, {"member": "cell 4, site 168, O 87 (InGa2)", "note": "Its form leaves a lasting rearrangement of the film.", "r²SCAN": 0.47, "LAK": 0.48, "HSE06": 0.48}, {"member": "cell 4, site 80, O 107 (In3Ga)", "r²SCAN": 0.02, "LAK": 0.02, "HSE06": 0.04}, {"member": "cell 4, site 85, O 89 (In2Ga)", "r²SCAN": 0.49, "LAK": 0.53, "HSE06": 0.52}, {"member": "cell 4, site 86, O 79 (In2Ga2)", "note": "Its form lies over another that a wider search found at its site.", "r²SCAN": -0.05, "LAK": -0.06, "HSE06": -0.06}, {"member": "cell 5, site 131, O 84 (In4)", "note": "Its form lies over another that a wider search found at its site.", "r²SCAN": -0.02, "LAK": -0.01, "HSE06": 0.0}, {"note": "Its form leaves a lasting rearrangement of the film.", "r²SCAN": 0.47, "LAK": 0.5, "HSE06": 0.49}, {"note": "Its form lies over another that a wider search found at its site."}, {"note": "Its form lies over another that a wider search found at its site."}, {"member": "cell 6, site 120, O 119 (In3)"}, {"note": "Its form leaves a lasting rearrangement of the film.", "r²SCAN": -0.3}, {"member": "cell 6, site 78, O 129 (In3)", "r²SCAN": 0.63, "LAK": 0.63, "HSE06": 0.7}, {"note": "Its form leaves a lasting rearrangement of the film. Its form lies over another that a wider search found at its site.", "r²SCAN": 0.26, "LAK": 0.26, "HSE06": 0.28}, {"member": "cell 7, site 147, O 84 (In2Ga)", "note": "Its form leaves a lasting rearrangement of the film. Its form lies over another that a wider search found at its site.", "r²SCAN": -0.06, "LAK": -0.06, "HSE06": -0.08}, {"member": "cell 7, site 147, from a later search, O 156 (In2Ga2)", "r²SCAN": 0.74, "LAK": 0.77, "HSE06": 0.75}, {"member": "cell 7, site 161, O 171 (In3)", "r²SCAN": 0.49, "LAK": 0.52, "HSE06": 0.53}, {"note": "Its form leaves a lasting rearrangement of the film.", "r²SCAN": 0.62, "LAK": 0.64, "HSE06": 0.64}, {"member": "cell 8, site 142, O 82 (In2Ga)", "note": "Its form leaves a lasting rearrangement of the film.", "LAK": -0.2, "HSE06": -0.22}, {"note": "Its form leaves a lasting rearrangement of the film.", "r²SCAN": 0.22}, {"member": "cell 8, site 99, O 122 (In3Ga)", "note": "Its form leaves a lasting rearrangement of the film.", "r²SCAN": -0.99, "LAK": -1.02, "HSE06": -1.03}]}, {"quantity": "the O 1s shift of the most changed O within 4 Å at charge 0, with the hole, in eV", "methods_and_checks": ["Plane-wave PAW DFT in VASP 6.6.1, with the potentials In_d, Ga_d_GW, Zn, O and H, at 450 eV, in a periodic amorphous cell of about 72 metal atoms, made self-consistent at the one k-point (¼, ¼, ¼). Each run begins with a rough one in PBEsol, which in a charged cell gives a BRMIX warning, as it starts from neutral atoms. Every run is a single point at a structure that r²SCAN relaxed in our DFT code, in a cell that a learned potential had quenched. A defect's structure is a minimum from a search about one site. It needn't be the lowest there, nor its charge the stable one. Its O are matched to the perfect film's by the least movement, which also names any vacant site, and a distance from the defect is from the nearest of that site and its H. r²SCAN and LAK are meta-GGAs, and HSE06 is a screened hybrid. A shift is a core electron's binding energy, as XPS sees it, less its element's mean in the perfect cell. An initial-state shift has no hole, and is that of the depth of r²SCAN's 1s level, for the metals too. A shift with the hole comes from the cost in total energy of taking an electron from one atom's O 1s, In 3d, Ga 2p or Zn 2p shell and out of the cell, while the valence electrons relax, without spin, and the atoms and the other core electrons are held. That cost less the 1s level's depth is set against its mean over eight O, or two atoms of that metal, drawn at random from the perfect cell, and the difference is added to the initial-state shift. A defect's cell is aligned with the perfect one on the levels of the half of the atoms that lie furthest from the defect. The atoms described are any hydroxyl's O, the nearest metal to any H on metal and, where electrons are trapped, the nearby metal or pair of metals whose spheres gain most s electrons in r²SCAN. Beside an H, those must also match the metals that hold the electrons in our DFT code. If that leaves no O or no metal, the most changed one is added, which is that within 4 Å whose 1s level the defect moves most, up or down. In, Ga and Zn count as bonded to O within 2.65, 2.35 and 2.5 Å, and to H within 2.45, 2.2 and 2.25, and H to O within 1.3. An initial-state shift can have the wrong sign beside a defect: in our first 450 or so defects, r²SCAN's hole added 0.4 to 1.0 eV at a hydroxyl, and took 0.3 to 1.0 eV from a metal with trapped electrons, 0.2 ± 0.1 from a hydride's metal and 0.1 ± 0.2 from an O beside a vacancy. The few drawn atoms leave the zero of the shifts with a hole unsure by about 0.04 eV, or 8% of a shift of 0.5 eV. In five defects' cells, a cutoff of 600 eV or four k-points moved r²SCAN's shifts by at most 0.01 eV, or 2% of their mean size. Between gases, such shifts were within about 5% of those of PySCF with all electrons, though each metal had only two or three gases. No larger cell was tried, and no second code has repeated a film. Against hydroxyls' measured O 1s shifts in eight crystalline hydroxides and oxyhydroxides, r²SCAN's were 14% (0.16 eV) off on average, mostly too small, which passes our bar of 25%. LAK's and HSE06's were 12% off. In amorphous InGaZnO₄, ZnGa₂O₄ and ZnAl₂O₄, seven separations of O 1s from a metal's line, less the same in that metal's own oxide, were 92% (0.23 eV) off in r²SCAN, which misses that bar, though the sources themselves scatter by 0.1 to 0.3 eV. The shifts of metal–metal bonds in GaSe and InSe had the right sign and were 33% too small, but are too few for a test. No shift at a vacancy or a hydride was checked."], "members": [{"note": "Its form leaves a lasting rearrangement of the film.", "r²SCAN": 0.52, "LAK": 0.56, "HSE06": 0.5}, {"member": "cell 1, site 159, O 154 (Ga2)", "note": "Its form is shallow in r²SCAN, and may ionise in a larger cell.", "r²SCAN": -0.62, "HSE06": -0.71}, {"note": "Its form leaves a lasting rearrangement of the film.", "r²SCAN": 0.87, "LAK": 0.87, "HSE06": 0.89}, {"r²SCAN": -0.26, "LAK": -0.31, "HSE06": -0.3}, {"member": "cell 2, site 104, O 88 (InGa2)", "r²SCAN": 0.18, "HSE06": 0.18}, {"member": "cell 2, site 149, O 161 (In3)", "note": "Its form is shallow in r²SCAN, and may ionise in a larger cell.", "r²SCAN": -0.25, "LAK": -0.26, "HSE06": -0.28}, {"member": "cell 3, site 124, O 111 (In2Ga)", "note": "Its form is shallow in r²SCAN, and may ionise in a larger cell.", "r²SCAN": -0.48, "LAK": -0.53, "HSE06": -0.53}, {"r²SCAN": -0.05, "LAK": -0.08, "HSE06": -0.09}, {"member": "cell 3, site 81, O 87 (In3Ga)", "note": "Its form leaves a lasting rearrangement of the film.", "r²SCAN": 0.55, "LAK": 0.56, "HSE06": 0.58}, {"member": "cell 4, site 168, O 145 (In2Ga2)", "note": "Its form is shallow in r²SCAN, and may ionise in a larger cell. Its form relaxes to another structure in HSE06.", "LAK": 0.27, "HSE06": 0.29}, {"member": "cell 4, site 80, O 78 (In2Ga)", "r²SCAN": -0.53, "LAK": -0.55, "HSE06": -0.6}, {"member": "cell 4, site 85, O 89 (In2Ga2)", "r²SCAN": -0.07, "LAK": -0.11, "HSE06": -0.12}, {"member": "cell 4, site 86, O 126 (In3Ga)", "note": "Its form relaxes to another structure in HSE06.", "r²SCAN": -0.04, "LAK": -0.08, "HSE06": -0.07}, {"HSE06": 0.71}, {"member": "cell 5, site 131, O 129 (In2Ga2)", "note": "Its form is shallow in r²SCAN, and may ionise in a larger cell."}, {"r²SCAN": 0.67, "HSE06": 0.67}, {"note": "Its form leaves a lasting rearrangement of the film.", "r²SCAN": 0.27, "LAK": 0.3, "HSE06": 0.26}, {"r²SCAN": 0.51, "LAK": 0.52, "HSE06": 0.54}, {"member": "cell 6, site 120, O 165 (In3Ga)", "note": "Its form is shallow in r²SCAN, and may ionise in a larger cell.", "r²SCAN": 0.12, "LAK": 0.07, "HSE06": 0.08}, {"member": "cell 6, site 78, O 97 (In3)", "LAK": -0.4, "HSE06": -0.4}, {"note": "Its form is shallow in r²SCAN, and may ionise in a larger cell.", "r²SCAN": 0.12, "LAK": 0.07, "HSE06": 0.09}, {"member": "cell 7, site 147, O 78 (In2Ga)", "r²SCAN": -0.27, "LAK": -0.27, "HSE06": -0.29}, {"member": "cell 7, site 161, O 171 (In4)", "r²SCAN": 0.03, "LAK": 0.01, "HSE06": 0.0}, {"note": "Its form is shallow in r²SCAN, and may ionise in a larger cell.", "r²SCAN": 0.08, "LAK": 0.03, "HSE06": 0.04}, {"member": "cell 8, site 142, O 93 (In4)", "LAK": 0.22}, {"r²SCAN": -0.26, "LAK": -0.29, "HSE06": -0.26}, {"member": "cell 8, site 99, O 119 (In3Ga)", "note": "Its form leaves a lasting rearrangement of the film.", "r²SCAN": -0.47, "LAK": -0.49, "HSE06": -0.49}]}, {"quantity": "the In 3d shift of the most changed metal within 4 Å at charge +2, with the hole, in eV", "methods_and_checks": ["Plane-wave PAW DFT in VASP 6.6.1, with the potentials In_d, Ga_d_GW, Zn, O and H, at 450 eV, in a periodic amorphous cell of about 72 metal atoms, made self-consistent at the one k-point (¼, ¼, ¼). Each run begins with a rough one in PBEsol, which in a charged cell gives a BRMIX warning, as it starts from neutral atoms. Every run is a single point at a structure that r²SCAN relaxed in our DFT code, in a cell that a learned potential had quenched. A defect's structure is a minimum from a search about one site. It needn't be the lowest there, nor its charge the stable one. Its O are matched to the perfect film's by the least movement, which also names any vacant site, and a distance from the defect is from the nearest of that site and its H. r²SCAN and LAK are meta-GGAs, and HSE06 is a screened hybrid. A shift is a core electron's binding energy, as XPS sees it, less its element's mean in the perfect cell. An initial-state shift has no hole, and is that of the depth of r²SCAN's 1s level, for the metals too. A shift with the hole comes from the cost in total energy of taking an electron from one atom's O 1s, In 3d, Ga 2p or Zn 2p shell and out of the cell, while the valence electrons relax, without spin, and the atoms and the other core electrons are held. That cost less the 1s level's depth is set against its mean over eight O, or two atoms of that metal, drawn at random from the perfect cell, and the difference is added to the initial-state shift. A defect's cell is aligned with the perfect one on the levels of the half of the atoms that lie furthest from the defect. The atoms described are any hydroxyl's O, the nearest metal to any H on metal and, where electrons are trapped, the nearby metal or pair of metals whose spheres gain most s electrons in r²SCAN. Beside an H, those must also match the metals that hold the electrons in our DFT code. If that leaves no O or no metal, the most changed one is added, which is that within 4 Å whose 1s level the defect moves most, up or down. In, Ga and Zn count as bonded to O within 2.65, 2.35 and 2.5 Å, and to H within 2.45, 2.2 and 2.25, and H to O within 1.3. An initial-state shift can have the wrong sign beside a defect: in our first 450 or so defects, r²SCAN's hole added 0.4 to 1.0 eV at a hydroxyl, and took 0.3 to 1.0 eV from a metal with trapped electrons, 0.2 ± 0.1 from a hydride's metal and 0.1 ± 0.2 from an O beside a vacancy. The few drawn atoms leave the zero of the shifts with a hole unsure by about 0.04 eV, or 8% of a shift of 0.5 eV. In five defects' cells, a cutoff of 600 eV or four k-points moved r²SCAN's shifts by at most 0.01 eV, or 2% of their mean size. Between gases, such shifts were within about 5% of those of PySCF with all electrons, though each metal had only two or three gases. No larger cell was tried, and no second code has repeated a film. Against hydroxyls' measured O 1s shifts in eight crystalline hydroxides and oxyhydroxides, r²SCAN's were 14% (0.16 eV) off on average, mostly too small, which passes our bar of 25%. LAK's and HSE06's were 12% off. In amorphous InGaZnO₄, ZnGa₂O₄ and ZnAl₂O₄, seven separations of O 1s from a metal's line, less the same in that metal's own oxide, were 92% (0.23 eV) off in r²SCAN, which misses that bar, though the sources themselves scatter by 0.1 to 0.3 eV. The shifts of metal–metal bonds in GaSe and InSe had the right sign and were 33% too small, but are too few for a test. No shift at a vacancy or a hydride was checked."], "members": [{"note": "Its form leaves a lasting rearrangement of the film.", "r²SCAN": 0.47, "LAK": 0.48, "HSE06": 0.51}, {"member": "cell 2, site 104, In 13 (5 O)", "r²SCAN": 0.09, "LAK": 0.08, "HSE06": 0.11}, {"member": "cell 2, site 149, In 10 (5 O)", "r²SCAN": 0.74, "LAK": 0.76, "HSE06": 0.79}, {"note": "Its form lies over another that a wider search found at its site.", "r²SCAN": 0.33, "HSE06": 0.39}, {"note": "Its form lies over another that a wider search found at its site.", "HSE06": 0.39}, {"r²SCAN": 0.14}, {"member": "cell 3, site 81, from a later search, In 5 (6 O)", "note": "Its form leaves a lasting rearrangement of the film.", "r²SCAN": -0.47, "LAK": -0.47, "HSE06": -0.48}, {"member": "cell 4, site 168, In 34 (5 O)", "note": "Its form leaves a lasting rearrangement of the film.", "r²SCAN": 0.52, "LAK": 0.56, "HSE06": 0.59}, {"member": "cell 4, site 80, In 7 (5 O)", "HSE06": 0.27}, {"member": "cell 4, site 85, In 19 (5 O)", "HSE06": 0.22}, {"member": "cell 4, site 86, In 37 (5 O)", "note": "Its form lies over another that a wider search found at its site.", "r²SCAN": 0.18}, {"LAK": 0.25, "HSE06": 0.28}, {"note": "Its form leaves a lasting rearrangement of the film.", "r²SCAN": 0.05, "LAK": 0.07, "HSE06": 0.06}, {"note": "Its form lies over another that a wider search found at its site."}, {"member": "cell 6, site 120, In 27 (4 O)", "r²SCAN": 0.18, "HSE06": 0.22}, {"member": "cell 6, site 78, In 12 (5 O)", "r²SCAN": 0.53, "LAK": 0.53, "HSE06": 0.59}, {"member": "cell 7, site 161, In 9 (4 O)", "LAK": 0.71, "HSE06": 0.82}, {"note": "Its form leaves a lasting rearrangement of the film.", "r²SCAN": 0.08, "LAK": 0.07, "HSE06": 0.07}, {"member": "cell 8, site 99, In 2 (6 O)", "note": "Its form leaves a lasting rearrangement of the film.", "r²SCAN": -0.62}]}]}